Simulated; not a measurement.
{"formula": "CsRbWF6", "space_group": "P-31c", "property": "band gap", "method": {"name": "HSE06, without phonons or spin–orbit coupling", "program": "dft", "known_error": "In our one test on a magnet of a 4d or 5d metal HSE06's gap was about 2 eV wider than the measured one, and in 44 magnetic insulators of 3d metals it missed by 0.7 eV on average."}, "notes": ["Spin–orbit coupling, which is left out, may change this gap.", "An atomic sphere holds only a third to three quarters of a 4d or 5d ion's spin.", "The remaining notes are on the crystal's structure and ground state.", "The gap in r²SCAN+U may be too narrow, but a U on Mo or W can also open a gap in a crystal that is really a metal.", "The magnetic orders were compared without spin–orbit coupling, which is strong on W, and can change which is lowest.", "r²SCAN+U can choose the wrong magnetic order, or give one to a crystal that really has none."], "caution": "The crystal's structure or ground state is in some doubt; see the notes after the results.", "values": {"band_gap_eV": 2.09, "gap_type": "direct", "valence_top_at": "Γ", "conduction_bottom_at": "Γ", "least_direct_gap_eV": 2.09, "band_gap_with_spin_orbit_eV": null, "sizes_of_the_largest_moments_within_atomic_spheres_μB": {"W": 0.95}}, "structure": {"cell": {"a": 6.647, "c": 10.834}, "sites": [["Cs", "2b", 0, 0, 0], ["Rb", "2c", "1/3", "2/3", 0.25], ["W", "2d", "2/3", "1/3", 0.25], ["F", "12i", 0.0893, 0.4239, 0.6441]], "relaxed_in": "r²SCAN+U (U = 3 eV on W)", "starting_structure": "a calculated one from the Alexandria database"}, "ground_state": {"method": "r²SCAN+U", "program": "dft", "energy_above_hull_meV_per_atom": 52, "band_gap_eV": 2.31, "band_gap_with_spin_orbit_eV": 2.23, "magnetic_order": "ferromagnetic", "kind_of_order_is_decided_in_this_method": false}, "notes_on_the_results": {"notes": ["Both edges belong to the majority spin.", "HSE06 with spin–orbit coupling isn't set up here for magnets. The change that the coupling makes in r²SCAN+U would leave a gap of 2.01 eV, but what it does to this partly filled shell there needn't hold in HSE06.", "The remaining notes are on the crystal's structure and ground state.", "The magnetic order is undecided, since the lowest states are too close to rank with confidence.", "The gap depends on the order: in r²SCAN+U and on the same k-points, another state, with opposed spins and no net moment, has a gap that is 0.06 eV wider."]}, "run_times": {"this_property": ["HSE06 single point (18 atoms, 32 k-points, spin-polarised): 21 s on 16 vCPUs (AMD EPYC).", "HSE06 single point (18 atoms, 32 k-points, spin-polarised): 43 s on 32 vCPUs (Intel Xeon).", "PBEsol+U single point, 2 runs (18 atoms, 12 k-points, spin-polarised): 9 to 14 s each on 4 vCPUs (Intel Xeon).", "PBEsol+U search for the lowest filling of the orbitals (18 atoms, 12 k-points, spin-polarised, light settings): 87 s on 4 vCPUs (Intel Xeon).", "Together these used 36 vCPU-minutes."]}}